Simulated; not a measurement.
{"material": "amorphous Ta₂Zr₂O₉ on GaN", "family": "amorphous insulators on GaN and silicon carbide", "design": {"channel": "GaN", "host": "Zr", "guest": "Ta", "share": 0.5, "nitrogen": 0}, "what": "one periodic stack of amorphous Ta₂Zr₂O₉ and GaN(0001), with two interfaces", "formula": "Ga120Ta16Zr16H18N120O81", "method": "Quenched from the melt with the learned potential PET-MAD, and partly relaxed in r²SCAN with the channel's inner planes held. The barriers use this stack's line-up, HSE06 edges for the channel, and dielectric-dependent PBE0 edges for the vibrating glass. The channel is two mirrored halves, whose backs are capped with hydrogen and face each other across a gap.", "check_against_measurements": {"summary": "Barriers for holes were compared with 18 photoemission values from three groups, mostly of simple oxides on GaN. A change of insulator within one group's values was 0.63 eV off, against 1.03 eV for predicting no change, but among the metal oxides alone it was hardly better than predicting no change. Barriers for electrons failed the same check (1.6 eV off, no better than no change), and oxynitrides, the interface's own dipole and the other properties are unchecked.", "properties": {"barrier for holes": {"bar": "missed, with an error in a change of 0.63 eV, where 0.5 was allowed and predicting no change gives 1.03", "least_change_taken_as_resolved": "0.65 eV"}}, "failed": {"barrier for electrons": "an error in a change of 1.63 eV, against a bar of 0.50 and 1.60 for predicting no change"}}, "known_limit": "Against 12 measured cases on GaN and SiC, ten of this method's conduction edges were within about 0.8 eV, as often high as low. MgO's was about 3 eV too low, and that of an oxide of Al and Ti 1.5 eV too high. So a change in the barrier for electrons between insulators was no better than predicting none.", "caveats": ["By our own rule, a cell is partly crystallised if its cations' strongest Bragg peak is over half a perfect crystal's. Glassy ones have 0.15 to 0.4 of it, and some lie between.", "The hybrid's gaps of these glasses can miss those of real films by about 2 eV either way. Silica's is 9.9 eV against a measured 8.9 (Afanas'ev and Stesmans, 2000), and MgO's barriers on GaN are 2.3 eV for holes and 0.1 for electrons, against a measured 1.2 and 2.8 (Supardan and colleagues, 2019)."], "against_photoemission": "This very pair wasn't compared. In the check's Ta₂O₅ on GaN, the insulator's conduction edge over the channel's valence edge is 0.78 eV above one group's measured value, and the barrier for holes is 0.44 eV above one group's measured value. In the check's ZrO₂ on GaN, the insulator's conduction edge over the channel's valence edge is 0.32 eV below one group's measured value, and the barrier for holes is 0.75 eV above one group's measured value. This design may miss by another amount.", "quench_ps": 13.8, "partly_crystallised": false, "strongest_bragg_peak_of_the_cations": 0.262, "barriers_ev": {"electrons": 1.32, "holes": 1.081}, "r2scan_gap_at_one_k_point_ev": 2.018, "largest_force_left_ev_angstrom": 0.091, "structure_from_learned_potential": {"lattice_angstrom": [[9.567, 5.524, 0.0], [-9.567, 5.524, 0.0], [0.0, 0.0, 46.238]], "sites_fractional": [["Ga", 0.0027, 0.4989, 0.6063], ["Ga", 0.1657, 0.8323, 0.6076], ["Ga", 0.0034, 0.0017, 0.6064], ["Ga", 0.1691, 0.3331, 0.6075], ["Ga", 0.3367, 0.6671, 0.6079], ["Ga", 0.3357, 0.1681, 0.6063], ["Ga", 0.5025, 0.5001, 0.6059], ["Ga", 0.6713, 0.8352, 0.6068], ["Ga", 0.5047, 0.0014, 0.6054], ["Ga", 0.6647, 0.3311, 0.6074], ["Ga", 0.8369, 0.6679, 0.6082], ["Ga", 0.8374, 0.167, 0.6066], ["N", 0.1689, 0.6675, 0.5934], ["N", 0.3344, 0.9991, 0.5935], ["N", 0.1693, 0.168, 0.5926], ["N", 0.3345, 0.5007, 0.5936], ["N", 0.5035, 0.8331, 0.5928], ["N", 0.5014, 0.3327, 0.5919], ["N", 0.6705, 0.6677, 0.5934], ["N", 0.8374, 0.002, 0.5924], ["N", 0.6711, 0.1681, 0.5929], ["N", 0.8336, 0.4983, 0.5941], ["N", 0.0027, 0.8346, 0.593], ["N", 0.0028, 0.3324, 0.5924], ["Ga", 0.1672, 0.667, 0.5511], ["Ga", 0.333, 0.9998, 0.551], ["Ga", 0.1669, 0.167, 0.5507], ["Ga", 0.3331, 0.4999, 0.5511], ["Ga", 0.5005, 0.8329, 0.5508], ["Ga", 0.5002, 0.333, 0.5504], ["Ga", 0.6677, 0.667, 0.551], ["Ga", 0.834, 0.0005, 0.5506], ["Ga", 0.6677, 0.1673, 0.5507], ["Ga", 0.8331, 0.4997, 0.5514], ["Ga", 0.0004, 0.8335, 0.5509], ["Ga", 0.0004, 0.3329, 0.5506], ["N", 0.0, 0.5, 0.5368], ["N", 0.1667, 0.8333, 0.5368], ["N", 0.0, 0.0, 0.5368], ["N", 0.1667, 0.3333, 0.5368], ["N", 0.3333, 0.6667, 0.5368], ["N", 0.3333, 0.1667, 0.5368], ["N", 0.5, 0.5, 0.5368], ["N", 0.6667, 0.8333, 0.5368], ["N", 0.5, 0.0, 0.5368], ["N", 0.6667, 0.3333, 0.5368], ["N", 0.8333, 0.6667, 0.5368], ["N", 0.8333, 0.1667, 0.5368], ["Ga", 0.0, 0.5, 0.4945], ["Ga", 0.1667, 0.8333, 0.4945], ["Ga", 0.0, 0.0, 0.4945], ["Ga", 0.1667, 0.3333, 0.4945], ["Ga", 0.3333, 0.6667, 0.4945], ["Ga", 0.3333, 0.1667, 0.4945], ["Ga", 0.5, 0.5, 0.4945], ["Ga", 0.6667, 0.8333, 0.4945], ["Ga", 0.5, 0.0, 0.4945], ["Ga", 0.6667, 0.3333, 0.4945], ["Ga", 0.8333, 0.6667, 0.4945], ["Ga", 0.8333, 0.1667, 0.4945], ["N", 0.1667, 0.6667, 0.4806], ["N", 0.3333, 1.0, 0.4806], ["N", 0.1667, 0.1667, 0.4806], ["N", 0.3333, 0.5, 0.4806], ["N", 0.5, 0.8333, 0.4806], ["N", 0.5, 0.3333, 0.4806], ["N", 0.6667, 0.6667, 0.4806], ["N", 0.8333, 1.0, 0.4806], ["N", 0.6667, 0.1667, 0.4806], ["N", 0.8333, 0.5, 0.4806], ["N", 0.0, 0.8333, 0.4806], ["N", 1.0, 0.3333, 0.4806], ["Ga", 0.1667, 0.6667, 0.4383], ["Ga", 0.3333, 1.0, 0.4383], ["Ga", 0.1667, 0.1667, 0.4383], ["Ga", 0.3333, 0.5, 0.4383], ["Ga", 0.5, 0.8333, 0.4383], ["Ga", 0.5, 0.3333, 0.4383], ["Ga", 0.6667, 0.6667, 0.4383], ["Ga", 0.8333, 1.0, 0.4383], ["Ga", 0.6667, 0.1667, 0.4383], ["Ga", 0.8333, 0.5, 0.4383], ["Ga", 0.0, 0.8333, 0.4383], ["Ga", 1.0, 0.3333, 0.4383], ["N", 0.0, 0.5, 0.4245], ["N", 0.1667, 0.8333, 0.4245], ["N", 0.0, 0.0, 0.4245], ["N", 0.1667, 0.3333, 0.4245], ["N", 0.3333, 0.6667, 0.4245], ["N", 0.3333, 0.1667, 0.4245], ["N", 0.5, 0.5, 0.4245], ["N", 0.6667, 0.8333, 0.4245], ["N", 0.5, 0.0, 0.4245], ["N", 0.6667, 0.3333, 0.4245], ["N", 0.8333, 0.6667, 0.4245], ["N", 0.8333, 0.1667, 0.4245], ["Ga", 0.0, 0.5, 0.3821], ["Ga", 0.1667, 0.8333, 0.3821], ["Ga", 0.0, 0.0, 0.3821], ["Ga", 0.1667, 0.3333, 0.3821], ["Ga", 0.3333, 0.6667, 0.3821], ["Ga", 0.3333, 0.1667, 0.3821], ["Ga", 0.5, 0.5, 0.3821], ["Ga", 0.6667, 0.8333, 0.3821], ["Ga", 0.5, 0.0, 0.3821], ["Ga", 0.6667, 0.3333, 0.3821], ["Ga", 0.8333, 0.6667, 0.3821], ["Ga", 0.8333, 0.1667, 0.3821], ["N", 0.1667, 0.6667, 0.3683], ["N", 0.3333, 1.0, 0.3683], ["N", 0.1667, 0.1667, 0.3683], ["N", 0.3333, 0.5, 0.3683], ["N", 0.5, 0.8333, 0.3683], ["N", 0.5, 0.3333, 0.3683], ["N", 0.6667, 0.6667, 0.3683], ["N", 0.8333, 1.0, 0.3683], ["N", 0.6667, 0.1667, 0.3683], ["N", 0.8333, 0.5, 0.3683], ["N", 0.0, 0.8333, 0.3683], ["N", 1.0, 0.3333, 0.3683], ["H", 0.3333, 1.0, 0.3462], ["H", 0.1667, 0.1667, 0.3462], ["H", 0.3333, 0.5, 0.3462], ["H", 0.5, 0.8333, 0.3462], ["H", 0.6667, 0.6667, 0.3462], ["H", 0.6667, 0.1667, 0.3462], ["H", 0.8333, 0.5, 0.3462], ["H", 0.0, 0.8333, 0.3462], ["H", 1.0, 0.3333, 0.3462], ["Ga", 0.0024, 0.5007, 0.0015], ["Ga", 0.1619, 0.8309, 0.0007], ["Ga", 0.9955, 0.0004, 0.999], ["Ga", 0.164, 0.3336, 0.998], ["Ga", 0.333, 0.6671, 0.9996], ["Ga", 0.3301, 0.1692, 0.9989], ["Ga", 0.4965, 0.5022, 0.0018], ["Ga", 0.6634, 0.8376, 0.0015], ["Ga", 0.4979, 0.0018, 0.9996], ["Ga", 0.6633, 0.3339, 0.0011], ["Ga", 0.8332, 0.669, 0.0068], ["Ga", 0.832, 0.1664, 0.0016], ["N", 0.1683, 0.6687, 0.0146], ["N", 0.3292, 0.0013, 0.0126], ["N", 0.1629, 0.1661, 0.0129], ["N", 0.3295, 0.4989, 0.0143], ["N", 0.4964, 0.8355, 0.0142], ["N", 0.497, 0.3344, 0.0142], ["N", 0.6657, 0.6695, 0.0145], ["N", 0.8317, 0.9996, 0.0148], ["N", 0.6648, 0.1688, 0.0145], ["N", 0.8327, 0.501, 0.0138], ["N", 0.9975, 0.8369, 0.015], ["N", 0.9985, 0.3315, 0.0146], ["Ga", 0.1678, 0.6672, 0.0563], ["Ga", 0.3332, 0.0007, 0.0555], ["Ga", 0.1664, 0.1672, 0.0553], ["Ga", 0.3317, 0.4994, 0.0561], ["Ga", 0.4989, 0.8336, 0.0562], ["Ga", 0.4991, 0.3328, 0.0562], ["Ga", 0.6653, 0.6671, 0.0572], ["Ga", 0.8338, 0.0002, 0.0565], ["Ga", 0.6664, 0.1663, 0.0563], ["Ga", 0.8334, 0.4986, 0.0569], ["Ga", 0.0014, 0.8358, 0.0571], ["Ga", 0.0005, 0.3325, 0.0562], ["N", 0.0, 0.5, 0.07], ["N", 0.1667, 0.8333, 0.07], ["N", 0.0, 0.0, 0.07], ["N", 0.1667, 0.3333, 0.07], ["N", 0.3333, 0.6667, 0.07], ["N", 0.3333, 0.1667, 0.07], ["N", 0.5, 0.5, 0.07], ["N", 0.6667, 0.8333, 0.07], ["N", 0.5, 0.0, 0.07], ["N", 0.6667, 0.3333, 0.07], ["N", 0.8333, 0.6667, 0.07], ["N", 0.8333, 0.1667, 0.07], ["Ga", 0.0, 0.5, 0.1123], ["Ga", 0.1667, 0.8333, 0.1123], ["Ga", 0.0, 0.0, 0.1123], ["Ga", 0.1667, 0.3333, 0.1123], ["Ga", 0.3333, 0.6667, 0.1123], ["Ga", 0.3333, 0.1667, 0.1123], ["Ga", 0.5, 0.5, 0.1123], ["Ga", 0.6667, 0.8333, 0.1123], ["Ga", 0.5, 0.0, 0.1123], ["Ga", 0.6667, 0.3333, 0.1123], ["Ga", 0.8333, 0.6667, 0.1123], ["Ga", 0.8333, 0.1667, 0.1123], ["N", 0.1667, 0.6667, 0.1262], ["N", 0.3333, 1.0, 0.1262], ["N", 0.1667, 0.1667, 0.1262], ["N", 0.3333, 0.5, 0.1262], ["N", 0.5, 0.8333, 0.1262], ["N", 0.5, 0.3333, 0.1262], ["N", 0.6667, 0.6667, 0.1262], ["N", 0.8333, 1.0, 0.1262], ["N", 0.6667, 0.1667, 0.1262], ["N", 0.8333, 0.5, 0.1262], ["N", 0.0, 0.8333, 0.1262], ["N", 1.0, 0.3333, 0.1262], ["Ga", 0.1667, 0.6667, 0.1685], ["Ga", 0.3333, 1.0, 0.1685], ["Ga", 0.1667, 0.1667, 0.1685], ["Ga", 0.3333, 0.5, 0.1685], ["Ga", 0.5, 0.8333, 0.1685], ["Ga", 0.5, 0.3333, 0.1685], ["Ga", 0.6667, 0.6667, 0.1685], ["Ga", 0.8333, 1.0, 0.1685], ["Ga", 0.6667, 0.1667, 0.1685], ["Ga", 0.8333, 0.5, 0.1685], ["Ga", 0.0, 0.8333, 0.1685], ["Ga", 1.0, 0.3333, 0.1685], ["N", 0.0, 0.5, 0.1824], ["N", 0.1667, 0.8333, 0.1824], ["N", 0.0, 0.0, 0.1824], ["N", 0.1667, 0.3333, 0.1824], ["N", 0.3333, 0.6667, 0.1824], ["N", 0.3333, 0.1667, 0.1824], ["N", 0.5, 0.5, 0.1824], ["N", 0.6667, 0.8333, 0.1824], ["N", 0.5, 0.0, 0.1824], ["N", 0.6667, 0.3333, 0.1824], ["N", 0.8333, 0.6667, 0.1824], ["N", 0.8333, 0.1667, 0.1824], ["Ga", 0.0, 0.5, 0.2247], ["Ga", 0.1667, 0.8333, 0.2247], ["Ga", 0.0, 0.0, 0.2247], ["Ga", 0.1667, 0.3333, 0.2247], ["Ga", 0.3333, 0.6667, 0.2247], ["Ga", 0.3333, 0.1667, 0.2247], ["Ga", 0.5, 0.5, 0.2247], ["Ga", 0.6667, 0.8333, 0.2247], ["Ga", 0.5, 0.0, 0.2247], ["Ga", 0.6667, 0.3333, 0.2247], ["Ga", 0.8333, 0.6667, 0.2247], ["Ga", 0.8333, 0.1667, 0.2247], ["N", 0.1667, 0.6667, 0.2385], ["N", 0.3333, 1.0, 0.2385], ["N", 0.1667, 0.1667, 0.2385], ["N", 0.3333, 0.5, 0.2385], ["N", 0.5, 0.8333, 0.2385], ["N", 0.5, 0.3333, 0.2385], ["N", 0.6667, 0.6667, 0.2385], ["N", 0.8333, 1.0, 0.2385], ["N", 0.6667, 0.1667, 0.2385], ["N", 0.8333, 0.5, 0.2385], ["N", 0.0, 0.8333, 0.2385], ["N", 1.0, 0.3333, 0.2385], ["H", 0.3333, 1.0, 0.2606], ["H", 0.1667, 0.1667, 0.2606], ["H", 0.3333, 0.5, 0.2606], ["H", 0.5, 0.8333, 0.2606], ["H", 0.6667, 0.6667, 0.2606], ["H", 0.6667, 0.1667, 0.2606], ["H", 0.8333, 0.5, 0.2606], ["H", 0.0, 0.8333, 0.2606], ["H", 1.0, 0.3333, 0.2606], ["O", 0.7308, 0.2131, 0.7404], ["O", 0.6454, 0.4013, 0.7523], ["O", 0.2375, 0.7618, 0.7071], ["O", 0.3781, 0.3993, 0.7599], ["O", 0.8051, 0.1363, 0.9623], ["O", 0.1272, 0.0447, 0.8225], ["Zr", 0.9804, 0.2172, 0.875], ["O", 0.3287, 0.1815, 0.6461], ["O", 0.0205, 0.4715, 0.6451], ["O", 0.9676, 0.2263, 0.7761], ["O", 0.3312, 0.2028, 0.959], ["O", 0.1718, 0.8294, 0.6487], ["Zr", 0.5045, 0.6754, 0.9332], ["O", 0.6265, 0.2988, 0.6467], ["O", 0.8651, 0.7858, 0.7868], ["Ta", 0.0054, 0.3351, 0.6703], ["Zr", 0.1278, 0.9509, 0.8605], ["O", 0.8755, 0.6828, 0.6466], ["Ta", 0.8093, 0.9819, 0.9346], ["Ta", 0.0734, 0.1743, 0.8029], ["O", 0.4675, 0.9752, 0.7004], ["O", 0.3523, 0.6918, 0.6473], ["O", 0.7481, 0.815, 0.9127], ["Zr", 0.5027, 0.3615, 0.9377], ["O", 0.7461, 0.2636, 0.8031], ["Ta", 0.5179, 0.3617, 0.6714], ["O", 0.8436, 0.1687, 0.6478], ["O", 0.0071, 0.3596, 0.9102], ["Zr", 0.6444, 0.1352, 0.6779], ["O", 0.0144, 0.0111, 0.6468], ["O", 0.0174, 0.4891, 0.9633], ["O", 0.7189, 0.0564, 0.9116], ["O", 0.9857, 0.7742, 0.8841], ["Zr", 0.4764, 0.0439, 0.8096], ["O", 0.4451, 0.2059, 0.7963], ["Ta", 0.4837, 0.2351, 0.8718], ["O", 0.9773, 0.9968, 0.9591], ["O", 0.1673, 0.953, 0.9171], ["Zr", 0.3414, 0.5331, 0.7845], ["O", 0.7306, 0.5009, 0.8134], ["O", 0.2781, 0.6507, 0.8097], ["O", 0.7433, 0.7195, 0.849], ["Zr", 0.9928, 0.7825, 0.6785], ["O", 0.9561, 0.6196, 0.7072], ["Ta", 0.0536, 0.7492, 0.9251], ["O", 0.1557, 0.9933, 0.6921], ["Zr", 0.7597, 0.4222, 0.7155], ["O", 0.7252, 0.0204, 0.695], ["O", 0.9751, 0.1201, 0.9156], ["O", 0.0821, 0.0638, 0.7716], ["Ta", 0.7925, 0.3863, 0.8396], ["O", 0.8673, 0.8521, 0.6943], ["O", 0.3473, 0.6535, 0.9605], ["O", 0.7104, 0.8647, 0.6454], ["Zr", 0.3569, 0.4445, 0.8771], ["O", 0.1012, 0.0929, 0.8791], ["O", 0.1505, 0.3126, 0.6477], ["Ta", 0.1131, 0.5978, 0.7283], ["O", 0.4845, 0.8102, 0.9037], ["O", 0.1007, 0.7941, 0.9638], ["Zr", 0.079, 0.8946, 0.787], ["O", 0.837, 0.3194, 0.6896], ["O", 0.4792, 0.9752, 0.7707], ["O", 0.5751, 0.2499, 0.6993], ["O", 0.545, 0.6276, 0.7969], ["O", 0.3392, 0.0546, 0.8673], ["Ta", 0.1513, 0.6932, 0.8265], ["Ta", 0.1824, 0.1544, 0.6743], ["O", 0.1449, 0.6525, 0.9177], ["O", 0.5085, 0.0257, 0.9602], ["O", 0.3437, 0.2982, 0.6937], ["O", 0.1567, 0.8105, 0.7572], ["O", 0.4435, 0.6338, 0.8567], ["O", 0.2733, 0.9015, 0.8128], ["O", 0.5689, 0.2473, 0.9092], ["Ta", 0.7205, 0.6607, 0.8107], ["O", 0.657, 0.8396, 0.9617], ["Ta", 0.1363, 0.4792, 0.9353], ["O", 0.9491, 0.135, 0.8334], ["Ta", 0.839, 0.9782, 0.673], ["O", 0.222, 0.3573, 0.8069], ["O", 0.943, 0.4803, 0.7529], ["Zr", 0.3427, 0.8383, 0.6672], ["O", 0.8578, 0.6319, 0.9283], ["O", 0.1026, 0.4625, 0.703], ["O", 0.5602, 0.5361, 0.9073], ["O", 0.0174, 0.1658, 0.6895], ["Ta", 0.8493, 0.2966, 0.7692], ["Ta", 0.4268, 0.7857, 0.8659], ["O", 0.0296, 0.7749, 0.8264], ["O", 0.3448, 0.2754, 0.9055], ["Zr", 0.6595, 0.1627, 0.9381], ["Zr", 0.7705, 0.6529, 0.8895], ["O", 0.1613, 0.3401, 0.9583], ["O", 0.5089, 0.4821, 0.6448], ["O", 0.3543, 0.1192, 0.7402], ["O", 0.5237, 0.9325, 0.8409], ["O", 0.3163, 0.5239, 0.9138], ["O", 0.7384, 0.4659, 0.8706], ["O", 0.6611, 0.5047, 0.6936], ["O", 0.2339, 0.7423, 0.8634], ["O", 0.5925, 0.2112, 0.8444], ["Zr", 0.3538, 0.9418, 0.7372], ["Zr", 0.1575, 0.1201, 0.9254], ["O", 0.8491, 0.2872, 0.8625], ["O", 0.6486, 0.3292, 0.961], ["O", 0.1654, 0.3666, 0.8655], ["O", 0.9873, 0.5142, 0.8279], ["O", 0.5178, 0.5223, 0.9621], ["Ta", 0.457, 0.2866, 0.7605], ["O", 0.5074, 0.0024, 0.6456], ["O", 0.2424, 0.5868, 0.7533], ["O", 0.4494, 0.3614, 0.8527]]}, "structure_after_r2scan": {"lattice_angstrom": [[9.567, 5.524, 0.0], [-9.567, 5.524, 0.0], [0.0, 0.0, 46.238]], "sites_fractional": [["Ga", 0.0031, 0.4988, 0.606], ["Ga", 0.1662, 0.8323, 0.6073], ["Ga", 0.0036, 0.0024, 0.6061], ["Ga", 0.1691, 0.3332, 0.6075], ["Ga", 0.3371, 0.6676, 0.6072], ["Ga", 0.3354, 0.1683, 0.606], ["Ga", 0.5031, 0.5004, 0.6058], ["Ga", 0.6721, 0.8357, 0.6064], ["Ga", 0.505, 0.0016, 0.6055], ["Ga", 0.6643, 0.331, 0.6073], ["Ga", 0.8377, 0.6683, 0.608], ["Ga", 0.8377, 0.1673, 0.6066], ["N", 0.169, 0.6675, 0.5932], ["N", 0.3348, 0.9995, 0.5935], ["N", 0.1694, 0.1686, 0.5924], ["N", 0.335, 0.5006, 0.5936], ["N", 0.5044, 0.8339, 0.5927], ["N", 0.5014, 0.3329, 0.5919], ["N", 0.6712, 0.668, 0.5933], ["N", 0.8379, 0.0027, 0.5922], ["N", 0.6714, 0.1684, 0.593], ["N", 0.8339, 0.4983, 0.5941], ["N", 0.0033, 0.8353, 0.5929], ["N", 0.0031, 0.3323, 0.5923], ["Ga", 0.1671, 0.667, 0.551], ["Ga", 0.3331, 0.9998, 0.551], ["Ga", 0.1669, 0.1672, 0.5507], ["Ga", 0.3331, 0.4999, 0.5511], ["Ga", 0.5007, 0.8332, 0.5507], ["Ga", 0.5003, 0.3331, 0.5504], ["Ga", 0.6678, 0.6671, 0.551], ["Ga", 0.8341, 0.0007, 0.5505], ["Ga", 0.6678, 0.1674, 0.5508], ["Ga", 0.8331, 0.4997, 0.5514], ["Ga", 0.0005, 0.8336, 0.5509], ["Ga", 0.0005, 0.3328, 0.5506], ["N", 0.0, 0.5, 0.5368], ["N", 0.1667, 0.8333, 0.5368], ["N", 0.0, 0.0, 0.5368], ["N", 0.1667, 0.3333, 0.5368], ["N", 0.3333, 0.6667, 0.5368], ["N", 0.3333, 0.1667, 0.5368], ["N", 0.5, 0.5, 0.5368], ["N", 0.6667, 0.8333, 0.5368], ["N", 0.5, 0.0, 0.5368], ["N", 0.6667, 0.3333, 0.5368], ["N", 0.8333, 0.6667, 0.5368], ["N", 0.8333, 0.1667, 0.5368], ["Ga", 0.0, 0.5, 0.4945], ["Ga", 0.1667, 0.8333, 0.4945], ["Ga", 0.0, 0.0, 0.4945], ["Ga", 0.1667, 0.3333, 0.4945], ["Ga", 0.3333, 0.6667, 0.4945], ["Ga", 0.3333, 0.1667, 0.4945], ["Ga", 0.5, 0.5, 0.4945], ["Ga", 0.6667, 0.8333, 0.4945], ["Ga", 0.5, 0.0, 0.4945], ["Ga", 0.6667, 0.3333, 0.4945], ["Ga", 0.8333, 0.6667, 0.4945], ["Ga", 0.8333, 0.1667, 0.4945], ["N", 0.1667, 0.6667, 0.4806], ["N", 0.3333, 1.0, 0.4806], ["N", 0.1667, 0.1667, 0.4806], ["N", 0.3333, 0.5, 0.4806], ["N", 0.5, 0.8333, 0.4806], ["N", 0.5, 0.3333, 0.4806], ["N", 0.6667, 0.6667, 0.4806], ["N", 0.8333, 1.0, 0.4806], ["N", 0.6667, 0.1667, 0.4806], ["N", 0.8333, 0.5, 0.4806], ["N", 0.0, 0.8333, 0.4806], ["N", 1.0, 0.3333, 0.4806], ["Ga", 0.1667, 0.6667, 0.4383], ["Ga", 0.3333, 1.0, 0.4383], ["Ga", 0.1667, 0.1667, 0.4383], ["Ga", 0.3333, 0.5, 0.4383], ["Ga", 0.5, 0.8333, 0.4383], ["Ga", 0.5, 0.3333, 0.4383], ["Ga", 0.6667, 0.6667, 0.4383], ["Ga", 0.8333, 1.0, 0.4383], ["Ga", 0.6667, 0.1667, 0.4383], ["Ga", 0.8333, 0.5, 0.4383], ["Ga", 0.0, 0.8333, 0.4383], ["Ga", 1.0, 0.3333, 0.4383], ["N", 0.0, 0.5, 0.4245], ["N", 0.1667, 0.8333, 0.4245], ["N", 0.0, 0.0, 0.4245], ["N", 0.1667, 0.3333, 0.4245], ["N", 0.3333, 0.6667, 0.4245], ["N", 0.3333, 0.1667, 0.4245], ["N", 0.5, 0.5, 0.4245], ["N", 0.6667, 0.8333, 0.4245], ["N", 0.5, 0.0, 0.4245], ["N", 0.6667, 0.3333, 0.4245], ["N", 0.8333, 0.6667, 0.4245], ["N", 0.8333, 0.1667, 0.4245], ["Ga", 0.0, 0.5, 0.3821], ["Ga", 0.1667, 0.8333, 0.3821], ["Ga", 0.0, 0.0, 0.3821], ["Ga", 0.1667, 0.3333, 0.3821], ["Ga", 0.3333, 0.6667, 0.3821], ["Ga", 0.3333, 0.1667, 0.3821], ["Ga", 0.5, 0.5, 0.3821], ["Ga", 0.6667, 0.8333, 0.3821], ["Ga", 0.5, 0.0, 0.3821], ["Ga", 0.6667, 0.3333, 0.3821], ["Ga", 0.8333, 0.6667, 0.3821], ["Ga", 0.8333, 0.1667, 0.3821], ["N", 0.1667, 0.6667, 0.3683], ["N", 0.3333, 1.0, 0.3683], ["N", 0.1667, 0.1667, 0.3683], ["N", 0.3333, 0.5, 0.3683], ["N", 0.5, 0.8333, 0.3683], ["N", 0.5, 0.3333, 0.3683], ["N", 0.6667, 0.6667, 0.3683], ["N", 0.8333, 1.0, 0.3683], ["N", 0.6667, 0.1667, 0.3683], ["N", 0.8333, 0.5, 0.3683], ["N", 0.0, 0.8333, 0.3683], ["N", 1.0, 0.3333, 0.3683], ["H", 0.3333, 1.0, 0.3462], ["H", 0.1667, 0.1667, 0.3462], ["H", 0.3333, 0.5, 0.3462], ["H", 0.5, 0.8333, 0.3462], ["H", 0.6667, 0.6667, 0.3462], ["H", 0.6667, 0.1667, 0.3462], ["H", 0.8333, 0.5, 0.3462], ["H", 0.0, 0.8333, 0.3462], ["H", 1.0, 0.3333, 0.3462], ["Ga", 0.0029, 0.4997, 0.0005], ["Ga", 0.1613, 0.8296, 0.0008], ["Ga", 0.995, 0.9998, 0.9987], ["Ga", 0.1641, 0.3323, 0.9975], ["Ga", 0.333, 0.6656, 0.9987], ["Ga", 0.3297, 0.1682, 0.9986], ["Ga", 0.4967, 0.5012, 0.0013], ["Ga", 0.6631, 0.8362, 0.0013], ["Ga", 0.4963, 0.9997, 0.9995], ["Ga", 0.6634, 0.333, 0.0007], ["Ga", 0.834, 0.6686, 0.006], ["Ga", 0.8315, 0.1653, 0.001], ["N", 0.1684, 0.6671, 0.0142], ["N", 0.3286, 0.0004, 0.0126], ["N", 0.1627, 0.1654, 0.0127], ["N", 0.3296, 0.4978, 0.0139], ["N", 0.4959, 0.8338, 0.014], ["N", 0.4971, 0.3335, 0.014], ["N", 0.666, 0.6685, 0.0142], ["N", 0.8312, 0.9988, 0.0145], ["N", 0.6642, 0.1673, 0.0142], ["N", 0.8333, 0.5003, 0.0134], ["N", 0.9974, 0.8368, 0.0149], ["N", 0.9986, 0.3304, 0.0141], ["Ga", 0.1678, 0.6668, 0.056], ["Ga", 0.3331, 0.0007, 0.0555], ["Ga", 0.1662, 0.1672, 0.0552], ["Ga", 0.3316, 0.4993, 0.0558], ["Ga", 0.4985, 0.8332, 0.056], ["Ga", 0.499, 0.3328, 0.0561], ["Ga", 0.6654, 0.667, 0.057], ["Ga", 0.8337, 0.0002, 0.0563], ["Ga", 0.6664, 0.1662, 0.0561], ["Ga", 0.8336, 0.4986, 0.0566], ["Ga", 0.0011, 0.8358, 0.057], ["Ga", 0.0005, 0.3324, 0.0559], ["N", 0.0, 0.5, 0.07], ["N", 0.1667, 0.8333, 0.07], ["N", 0.0, 0.0, 0.07], ["N", 0.1667, 0.3333, 0.07], ["N", 0.3333, 0.6667, 0.07], ["N", 0.3333, 0.1667, 0.07], ["N", 0.5, 0.5, 0.07], ["N", 0.6667, 0.8333, 0.07], ["N", 0.5, 0.0, 0.07], ["N", 0.6667, 0.3333, 0.07], ["N", 0.8333, 0.6667, 0.07], ["N", 0.8333, 0.1667, 0.07], ["Ga", 0.0, 0.5, 0.1123], ["Ga", 0.1667, 0.8333, 0.1123], ["Ga", 0.0, 0.0, 0.1123], ["Ga", 0.1667, 0.3333, 0.1123], ["Ga", 0.3333, 0.6667, 0.1123], ["Ga", 0.3333, 0.1667, 0.1123], ["Ga", 0.5, 0.5, 0.1123], ["Ga", 0.6667, 0.8333, 0.1123], ["Ga", 0.5, 0.0, 0.1123], ["Ga", 0.6667, 0.3333, 0.1123], ["Ga", 0.8333, 0.6667, 0.1123], ["Ga", 0.8333, 0.1667, 0.1123], ["N", 0.1667, 0.6667, 0.1262], ["N", 0.3333, 1.0, 0.1262], ["N", 0.1667, 0.1667, 0.1262], ["N", 0.3333, 0.5, 0.1262], ["N", 0.5, 0.8333, 0.1262], ["N", 0.5, 0.3333, 0.1262], ["N", 0.6667, 0.6667, 0.1262], ["N", 0.8333, 1.0, 0.1262], ["N", 0.6667, 0.1667, 0.1262], ["N", 0.8333, 0.5, 0.1262], ["N", 0.0, 0.8333, 0.1262], ["N", 1.0, 0.3333, 0.1262], ["Ga", 0.1667, 0.6667, 0.1685], ["Ga", 0.3333, 1.0, 0.1685], ["Ga", 0.1667, 0.1667, 0.1685], ["Ga", 0.3333, 0.5, 0.1685], ["Ga", 0.5, 0.8333, 0.1685], ["Ga", 0.5, 0.3333, 0.1685], ["Ga", 0.6667, 0.6667, 0.1685], ["Ga", 0.8333, 1.0, 0.1685], ["Ga", 0.6667, 0.1667, 0.1685], ["Ga", 0.8333, 0.5, 0.1685], ["Ga", 0.0, 0.8333, 0.1685], ["Ga", 1.0, 0.3333, 0.1685], ["N", 0.0, 0.5, 0.1824], ["N", 0.1667, 0.8333, 0.1824], ["N", 0.0, 0.0, 0.1824], ["N", 0.1667, 0.3333, 0.1824], ["N", 0.3333, 0.6667, 0.1824], ["N", 0.3333, 0.1667, 0.1824], ["N", 0.5, 0.5, 0.1824], ["N", 0.6667, 0.8333, 0.1824], ["N", 0.5, 0.0, 0.1824], ["N", 0.6667, 0.3333, 0.1824], ["N", 0.8333, 0.6667, 0.1824], ["N", 0.8333, 0.1667, 0.1824], ["Ga", 0.0, 0.5, 0.2247], ["Ga", 0.1667, 0.8333, 0.2247], ["Ga", 0.0, 0.0, 0.2247], ["Ga", 0.1667, 0.3333, 0.2247], ["Ga", 0.3333, 0.6667, 0.2247], ["Ga", 0.3333, 0.1667, 0.2247], ["Ga", 0.5, 0.5, 0.2247], ["Ga", 0.6667, 0.8333, 0.2247], ["Ga", 0.5, 0.0, 0.2247], ["Ga", 0.6667, 0.3333, 0.2247], ["Ga", 0.8333, 0.6667, 0.2247], ["Ga", 0.8333, 0.1667, 0.2247], ["N", 0.1667, 0.6667, 0.2385], ["N", 0.3333, 1.0, 0.2385], ["N", 0.1667, 0.1667, 0.2385], ["N", 0.3333, 0.5, 0.2385], ["N", 0.5, 0.8333, 0.2385], ["N", 0.5, 0.3333, 0.2385], ["N", 0.6667, 0.6667, 0.2385], ["N", 0.8333, 1.0, 0.2385], ["N", 0.6667, 0.1667, 0.2385], ["N", 0.8333, 0.5, 0.2385], ["N", 0.0, 0.8333, 0.2385], ["N", 1.0, 0.3333, 0.2385], ["H", 0.3333, 1.0, 0.2606], ["H", 0.1667, 0.1667, 0.2606], ["H", 0.3333, 0.5, 0.2606], ["H", 0.5, 0.8333, 0.2606], ["H", 0.6667, 0.6667, 0.2606], ["H", 0.6667, 0.1667, 0.2606], ["H", 0.8333, 0.5, 0.2606], ["H", 0.0, 0.8333, 0.2606], ["H", 1.0, 0.3333, 0.2606], ["O", 0.728, 0.2057, 0.7396], ["O", 0.6454, 0.3922, 0.7527], ["O", 0.2382, 0.7593, 0.7065], ["O", 0.3799, 0.3891, 0.7584], ["O", 0.8027, 0.1332, 0.9618], ["O", 0.1214, 0.0331, 0.821], ["Zr", 0.9888, 0.2164, 0.8732], ["O", 0.3262, 0.1819, 0.6457], ["O", 0.0199, 0.4709, 0.6448], ["O", 0.9601, 0.2129, 0.7744], ["O", 0.3311, 0.2001, 0.9587], ["O", 0.173, 0.829, 0.6482], ["Zr", 0.5097, 0.6723, 0.9324], ["O", 0.625, 0.2981, 0.6466], ["O", 0.8652, 0.7739, 0.7854], ["Ta", 0.0068, 0.3377, 0.6704], ["Zr", 0.1237, 0.9449, 0.8591], ["O", 0.8772, 0.6832, 0.6463], ["Ta", 0.8059, 0.9785, 0.9341], ["Ta", 0.0702, 0.1657, 0.8005], ["O", 0.4684, 0.9743, 0.7007], ["O", 0.3513, 0.6925, 0.6465], ["O", 0.7395, 0.808, 0.9125], ["Zr", 0.5021, 0.3572, 0.9374], ["O", 0.7385, 0.2494, 0.8029], ["Ta", 0.5196, 0.363, 0.6716], ["O", 0.8438, 0.1691, 0.6476], ["O", 0.0268, 0.3612, 0.9083], ["Zr", 0.6449, 0.1347, 0.6781], ["O", 0.0137, 0.0155, 0.6462], ["O", 0.0185, 0.4831, 0.9623], ["O", 0.7103, 0.0486, 0.9117], ["O", 0.9872, 0.7751, 0.8844], ["Zr", 0.4794, 0.0384, 0.8099], ["O", 0.4422, 0.1959, 0.7963], ["Ta", 0.4751, 0.2219, 0.872], ["O", 0.9761, 0.9973, 0.9587], ["O", 0.1665, 0.9519, 0.9185], ["Zr", 0.3447, 0.5257, 0.7825], ["O", 0.7272, 0.4897, 0.8127], ["O", 0.2772, 0.6382, 0.8084], ["O", 0.7478, 0.7152, 0.8482], ["Zr", 0.9927, 0.7808, 0.6785], ["O", 0.9567, 0.6183, 0.7072], ["Ta", 0.0539, 0.7467, 0.9253], ["O", 0.1552, 0.9924, 0.6909], ["Zr", 0.7614, 0.4222, 0.7156], ["O", 0.7244, 0.019, 0.6945], ["O", 0.9685, 0.1087, 0.9135], ["O", 0.0827, 0.0537, 0.7699], ["Ta", 0.7934, 0.3794, 0.8391], ["O", 0.8674, 0.8507, 0.6937], ["O", 0.3445, 0.6461, 0.9596], ["O", 0.7127, 0.8655, 0.6449], ["Zr", 0.3604, 0.4408, 0.8758], ["O", 0.1102, 0.0949, 0.8782], ["O", 0.1509, 0.3146, 0.6476], ["Ta", 0.1141, 0.5997, 0.7293], ["O", 0.4804, 0.8032, 0.9038], ["O", 0.096, 0.7862, 0.9644], ["Zr", 0.0778, 0.8846, 0.786], ["O", 0.8358, 0.3197, 0.6892], ["O", 0.487, 0.9722, 0.7712], ["O", 0.575, 0.2501, 0.6994], ["O", 0.5474, 0.618, 0.7958], ["O", 0.3347, 0.0406, 0.8653], ["Ta", 0.1526, 0.684, 0.8251], ["Ta", 0.1833, 0.1559, 0.6742], ["O", 0.1466, 0.6514, 0.9174], ["O", 0.5008, 0.0171, 0.9601], ["O", 0.3449, 0.2987, 0.6936], ["O", 0.155, 0.7928, 0.7566], ["O", 0.4492, 0.6305, 0.8558], ["O", 0.2737, 0.8894, 0.8108], ["O", 0.5666, 0.2407, 0.9088], ["Ta", 0.722, 0.6518, 0.8101], ["O", 0.6553, 0.8352, 0.9615], ["Ta", 0.145, 0.48, 0.9351], ["O", 0.952, 0.1297, 0.8322], ["Ta", 0.8402, 0.9786, 0.6728], ["O", 0.2203, 0.3465, 0.8038], ["O", 0.9414, 0.4717, 0.7525], ["Zr", 0.3423, 0.8371, 0.667], ["O", 0.8582, 0.6294, 0.9278], ["O", 0.1019, 0.4649, 0.7027], ["O", 0.5627, 0.5309, 0.9067], ["O", 0.0171, 0.1666, 0.6892], ["Ta", 0.8436, 0.2872, 0.7688], ["Ta", 0.4256, 0.7778, 0.8659], ["O", 0.0308, 0.7669, 0.8258], ["O", 0.3461, 0.2703, 0.9048], ["Zr", 0.6521, 0.1544, 0.9382], ["Zr", 0.7717, 0.6478, 0.8888], ["O", 0.1634, 0.3349, 0.9576], ["O", 0.5107, 0.4816, 0.6446], ["O", 0.3525, 0.1068, 0.7398], ["O", 0.5233, 0.9263, 0.8413], ["O", 0.3214, 0.5211, 0.9127], ["O", 0.7532, 0.4704, 0.8699], ["O", 0.6646, 0.5055, 0.6935], ["O", 0.2313, 0.727, 0.8623], ["O", 0.593, 0.208, 0.8455], ["Zr", 0.3593, 0.9336, 0.7375], ["Zr", 0.1554, 0.1182, 0.9253], ["O", 0.8545, 0.2824, 0.8615], ["O", 0.6471, 0.3249, 0.9607], ["O", 0.1729, 0.3651, 0.862], ["O", 0.9846, 0.5044, 0.8248], ["O", 0.518, 0.5183, 0.9616], ["Ta", 0.4566, 0.2751, 0.7602], ["O", 0.5074, 0.0021, 0.6457], ["O", 0.2494, 0.5852, 0.752], ["O", 0.4521, 0.3547, 0.8523]]}, "definitions": "The barrier for holes is the channel's valence edge less the insulator's, and that for electrons is the insulator's conduction edge less the channel's. By our own rule, the glass's valence edge passes over one filled level for every 20 anions, which in oxides usually puts it 0.2 to 0.7 eV under the highest, and with nitrogen can put it further. Its conduction edge passes over up to as many empty levels that are spread over fewer than ten atoms.", "run_times": ["r²SCAN and HSE06 on the channel's crystal (4 atoms): 11 s on 16 vCPUs (Intel Xeon).", "melt, quench and vibrations of the glass with PET-MAD, 6 runs (104 atoms): 978 to 2,252 s each on 4 vCPUs (AMD EPYC, Intel Xeon).", "r²SCAN relaxation of the glass in the DFT code, 6 runs (104 atoms): 138 to 628 s each on 16 vCPUs (AMD EPYC, Intel Xeon).", "levels of the glass in the DFT code, once with HSE06 and twice with dielectric-dependent PBE0, 6 runs (104 atoms): 210 to 450 s each on 16 vCPUs (AMD EPYC).", "melt and quench of the insulator on the channel with PET-MAD, 10 runs (281 atoms): 1,207 to 1,515 s each on 16 vCPUs (AMD EPYC).", "r²SCAN relaxation of the stack in the DFT code, 10 runs (371 atoms): 382 to 901 s each on 16 vCPUs (AMD EPYC, Intel Xeon)."]}